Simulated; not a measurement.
{"reaction": "V(NtBu)(OMe)3 → V(NtBu)(OMe)2 + OMe", "what": "Loss of OMe from (tert-butylimido)trimethoxovanadium as a radical, in the gas", "ligands": {"NtBu": "tert-butylimido", "OMe": "methoxo"}, "about": "Each species is calculated as one uncharged molecule in vacuum, in its lowest form found, whatever its form in a real solid, liquid or vapour. Molecules are chosen to fill series, and some have never been made.", "series": ["Loss of OMe from M(NtBu)(OMe)3 as a radical, in the gas", "Loss of X from V(NtBu)X3 as a radical, in the gas"], "method": {"program": "The DFT code, in Gaussian basis sets, with all electrons and scalar relativity (X2C).", "structures": "Shapes, conformers and spins were searched with the learned potential OrbMol-v2. The lowest few of each spin were then relaxed in PBE0-D3(BJ), which also gave the harmonic vibrations. That used x2c-TZVPPall on C and H, and the energies' basis on other atoms.", "energies": "Single points on those structures, each with a search for lower electronic states, in x2c-TZVPPall (quadruple zeta from K on) with added diffuse functions, and with no counterpoise correction. Open shells are unrestricted, and so is a singlet where that lowers it. Each species has the spin that is lowest in ωB97M-V, which is the main method. ωB97M(2) is a double hybrid. Its second-order term can fail badly for a partly filled d shell, above all in the first row.", "CCSD(T)": "On restricted Hartree–Fock orbitals, in x2c-TZVPPall, plus MP2's change on going to x2c-QZVPPall with added diffuse functions. Hf to Hg instead have cc-pwCVTZ-PP and cc-pwCVQZ-PP, with core potentials. The valence is correlated, with any shells just under it, and the rest is frozen. It isn't extrapolated to a complete basis.", "thermal_terms": "An ideal gas at 1 bar, of rigid rotors with PBE0-D3(BJ)'s unscaled harmonic vibrations. The entropy of modes under about 100 cm⁻¹ is damped by Grimme's formula. Only one conformer counts, so entropies and free energies of floppy molecules are rough. All the methods share these terms, and the spin–orbit shift.", "charges_and_bond_orders": "Intrinsic charges and spin populations come from the DFT code's own form of intrinsic atomic orbitals, and bond orders are Wiberg–Mayer indices in similar orbitals.", "spin_orbit_coupling": "Only degenerate radicals' first-order lowering is counted, from their PBE0 orbitals, or for a free atom from the DFT code's built-in PBE atom."}, "check_against_measurements": "This reaction counts as unchecked, as the check had too few cases like it. On 30 measured transition metals' bond enthalpies (nearly all to F, Cl or methyl, and none of them to Zr or Hf), ωB97M-V is off by a mean of 18 kJ/mol (4.8%), and passes the marks that were set beforehand.", "check_of_the_search": "Of 139 random reactions that were searched again, with 2.5 times the effort and other random starts, 0 of 263 species and 2 of 32 saddles came out over 4 kJ/mol lower. The largest fall in a barrier was 41 kJ/mol (13%). The reaction enthalpies moved by a mean of 0.1 kJ/mol (0.04%). That leaves out 1 whose repeat hadn't ended.", "doubts": ["Some of these results are doubtful; see the notes after them."], "products_less_reactants": {"enthalpy_at_298_K_kJ_per_mol": {"ωB97M-V": 325.0, "PBE0-D3(BJ)": 328.7, "r²SCAN-D4": 359.0, "ωB97M(2)": 377.4, "CCSD(T)": 365.7}, "agreement": "The 5 values agree on its sign. They span 52 kJ/mol, or 16% of ωB97M-V's.", "its_parts_kJ_per_mol": {"ωB97M-V electronic energy": 340.1, "spin–orbit shift": -0.8, "PBE0-D3(BJ) zero-point energy": -16.5, "heating to 298 K": 2.1}, "PBE0-D3(BJ)_entropy_at_298_K_J_per_mol_K": 188, "ωB97M-V_Gibbs_energy_at_1_bar_kJ_per_mol": {"298 K": 269, "500 K": 229, "700 K": 189}, "D3(BJ)_dispersion's_part_of_PBE0's_value_kJ_per_mol": 16.0}, "the_broken_bond_in_PBE0-D3(BJ)": {"ligand": "OMe", "distances_Å": {"V–O": 1.769}, "bond_order": 0.9, "relaxed_force_constant_N_per_m": 379, "ligand's_intrinsic_charge_e": -0.36, "ligand's_Bader_charge_e": -0.54, "electronic_energy_to_part_the_unrelaxed_fragments_kJ_per_mol": 386, "their_relaxation_afterwards_kJ_per_mol": {"the rest": -37, "the ligand": -4}}, "ceilings_on_the_rate": {"method": "A rough ceiling, as no path was searched: the equilibrium constant, times the rate at which the two products would rejoin if every collision of hard spheres 5 Å across did so, and at most kT/h. A barrier to rejoining, a change of spin or the need to line up makes the real rate lower, perhaps by powers of ten. It's the forward rate alone, in the high-pressure limit, so a small molecule at a reactor's pressure can be far slower, and a surface far faster. The rates aren't checked against measurements, and an error of 10 kJ/mol changes one 8-fold at 300 °C. The methods share their entropies, whose error can be tenfold too, and isn't in the spread.", "200 °C": {"log10_of_the_rate_per_s": {"ωB97M-V": -16.0, "PBE0-D3(BJ)": -16.4, "r²SCAN-D4": -19.7, "ωB97M(2)": -21.8, "CCSD(T)": -20.5}, "spread_across_methods_in_powers_of_ten": 5.8, "in_ωB97M-V": {"set_by": "the products' parting", "ΔH_kJ_per_mol": 324, "log10_of_the_prefactor_of_exp(−ΔH/RT)_per_s": 19.8}}, "300 °C": {"log10_of_the_rate_per_s": {"ωB97M-V": -9.7, "PBE0-D3(BJ)": -10.0, "r²SCAN-D4": -12.8, "ωB97M(2)": -14.5, "CCSD(T)": -13.4}, "spread_across_methods_in_powers_of_ten": 4.8, "in_ωB97M-V": {"set_by": "the products' parting", "ΔH_kJ_per_mol": 323, "log10_of_the_prefactor_of_exp(−ΔH/RT)_per_s": 19.8}}, "400 °C": {"log10_of_the_rate_per_s": {"ωB97M-V": -5.3, "PBE0-D3(BJ)": -5.6, "r²SCAN-D4": -7.9, "ωB97M(2)": -9.3, "CCSD(T)": -8.4}, "spread_across_methods_in_powers_of_ten": 4.1, "in_ωB97M-V": {"set_by": "the products' parting", "ΔH_kJ_per_mol": 322, "log10_of_the_prefactor_of_exp(−ΔH/RT)_per_s": 19.7}}}, "species": [{"species": "V(NtBu)(OMe)3", "name": "(tert-butylimido)trimethoxovanadium", "formula": "C7H18NO3V", "spin": "singlet", "starts_relaxed": {"by the learned potential": 40, "by DFT, until clearly higher": 2}, "in_PBE0-D3(BJ)": {"bonds_to_the_centre": [{"ligand": "NtBu", "count": 1, "distances_Å": {"V–N": 1.611}, "bond_order": 2.09, "relaxed_force_constant_N_per_m": 760, "ligand's_intrinsic_charge_e": -0.29}, {"ligand": "OMe", "count": 3, "distances_Å": {"V–O": 1.769}, "bond_order": 0.9, "relaxed_force_constant_N_per_m": 379, "ligand's_intrinsic_charge_e": -0.36}], "angles_degrees": {"N–V–O": [108, 109], "O–V–O": [111]}, "centre's_charge_e": {"intrinsic": 1.39, "Bader": 2.18}, "dipole_moment_D": 3.47, "highest_filled_level_eV": -7.45, "orbital_gap_eV": 6.45, "zero_point_energy_kJ_per_mol": 663.0, "entropy_at_298_K_J_per_mol_K": 565, "strongest_harmonic_infrared_bands_[cm⁻¹,km/mol]": [[677, 352], [1156, 807], [1179, 139], [1343, 237], [3005, 246]], "atoms_Å": "V 0.000 0.000 0.000; C 2.812 0.488 2.520; C 2.851 0.354 0.999; C 3.674 -0.868 0.595; C 3.439 1.617 0.371; N 1.513 0.185 0.520; H 3.821 0.617 2.916; H 2.210 1.350 2.812; H 2.374 -0.405 2.969; H 3.250 -1.774 1.031; H 3.685 -0.979 -0.490; H 4.703 -0.764 0.945; H 2.843 2.490 0.639; H 4.462 1.773 0.721; H 3.454 1.531 -0.717; C -0.126 -2.500 1.510; O -0.628 -1.517 0.659; H 0.797 -2.936 1.113; H 0.083 -2.094 2.505; H -0.867 -3.298 1.613; C -0.702 2.456 1.421; O -0.952 1.371 0.584; H 0.215 2.981 1.131; H -1.537 3.160 1.358; H -0.602 2.135 2.464; C 1.009 0.031 -2.742; O 0.015 -0.046 -1.768; H 1.527 0.995 -2.704; H 0.552 -0.075 -3.730; H 1.749 -0.766 -2.618"}}, {"species": "V(NtBu)(OMe)2", "name": "(tert-butylimido)dimethoxovanadium", "formula": "C6H15NO2V", "spin": "doublet", "⟨S²⟩_in_ωB97M-V": 0.776, "starts_relaxed": {"by the learned potential": 32, "by DFT, until clearly higher": 2}, "in_PBE0-D3(BJ)": {"bonds_to_the_centre": [{"ligand": "NtBu", "count": 1, "distances_Å": {"V–N": 1.632}, "bond_order": 2.03, "relaxed_force_constant_N_per_m": 691, "ligand's_intrinsic_charge_e": -0.41}, {"ligand": "OMe", "count": 2, "distances_Å": {"V–O": 1.77}, "bond_order": 0.89, "relaxed_force_constant_N_per_m": 383, "ligand's_intrinsic_charge_e": -0.41}], "angles_degrees": {"N–V–O": [117], "O–V–O": [126]}, "centre's_charge_e": {"intrinsic": 1.23, "Bader": 1.88}, "centre's_intrinsic_spin_population": 1.25, "dipole_moment_D": 1.01, "highest_filled_level_eV": -6.36, "orbital_gap_eV": 5.04, "zero_point_energy_kJ_per_mol": 551.1, "entropy_at_298_K_J_per_mol_K": 519, "strongest_harmonic_infrared_bands_[cm⁻¹,km/mol]": [[672, 136], [1191, 725], [1322, 231], [3009, 199], [3081, 128]], "atoms_Å": "V 0.000 0.000 0.000; C -0.892 2.907 -2.348; C -1.277 2.636 -0.894; C -0.762 3.761 0.003; C -2.795 2.515 -0.767; N -0.672 1.407 -0.480; H 0.192 2.984 -2.446; H -1.238 2.096 -2.991; H -1.341 3.841 -2.694; H 0.323 3.844 -0.078; H -1.014 3.560 1.046; H -1.208 4.715 -0.285; H -3.165 1.703 -1.394; H -3.284 3.442 -1.075; H -3.072 2.304 0.268; C 2.964 0.508 -0.386; O 1.764 -0.121 -0.069; H 3.606 0.559 0.499; H 3.493 -0.061 -1.157; H 2.797 1.525 -0.755; C -2.419 -1.662 0.763; O -1.102 -1.273 0.541; H -2.658 -2.541 0.155; H -2.558 -1.930 1.815; H -3.121 -0.861 0.510"}}, {"species": "OMe", "name": "methoxyl radical", "formula": "CH3O", "smiles": "C[O]", "spin": "doublet", "⟨S²⟩_in_ωB97M-V": 0.754}], "notes_on_the_results": {"doubts": ["ωB97M-V's reaction energy is 41 kJ/mol below CCSD(T)'s 381 (both electronic), so the main value is unsure."]}, "run_times": ["search over shapes, conformers and spins, with the learned potential OrbMol-v2, 3 runs (5 to 30 atoms): 16 to 420 s each on 4 vCPUs (AMD EPYC).", "PBE0-D3(BJ) relaxations and vibrations, in the DFT code (30 atoms): 422 s on 16 vCPUs (AMD EPYC).", "single points in four functionals, with PBE0's charges and bond orders, in the DFT code (30 atoms): 239 s on 16 vCPUs (AMD EPYC).", "PBE0-D3(BJ) relaxations and vibrations, in the DFT code (25 atoms): 1,387 s on 8 vCPUs (AMD EPYC).", "single points in four functionals, with PBE0's charges and bond orders, in the DFT code (25 atoms): 698 s on 8 vCPUs (AMD EPYC).", "PBE0-D3(BJ) relaxations and vibrations, in the DFT code (5 atoms): 26 s on 4 vCPUs (AMD EPYC).", "single points in four functionals, with PBE0's charges and bond orders, in the DFT code (5 atoms): 17 s on 4 vCPUs (AMD EPYC).", "CCSD(T) in a triple-zeta basis, and MP2 in a quadruple-zeta one, in the DFT code, 2 runs (25 to 30 atoms): 71 to 141 s each on one H200.", "CCSD(T) in a triple-zeta basis, and MP2 in a quadruple-zeta one, in the DFT code (5 atoms): 16 s on 4 vCPUs (AMD EPYC).", "PBE0-D3(BJ) single points of the two unrelaxed fragments, in the DFT code (25 atoms): 20 s on 8 vCPUs (AMD EPYC)."]}